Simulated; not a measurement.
{"formula": "Rb5LiO2Te", "space_group": "P4/mmm", "property": "point defect", "of": {"defect": "Te on O's site"}, "method": {"name": "HSE06 supercell at one k-point, with the atoms held where r²SCAN+rVV10 left them after a search in PBEsol, and corrected for its size", "program": "VASP 6.6.1, with our DFT code for the band gap and the permittivities, and pydefect 0.10.1 for the correction", "known_error": "This sort of defect wasn't checked systematically, but donors' levels deeper than 0.1 eV were 0.3 eV from measured ones on average, and anion vacancies' 0.5 eV; it binds localised holes less deeply than our study in r²SCAN, by up to 2 eV in the widest gaps."}, "notes": ["Charges from +2 to −2 were calculated, in a supercell of 54 atoms whose images lie 12.3 Å apart. There, at one mean-value k-point, away from Γ, VASP relaxed 15 defect structures with PBEsol, and then, with r²SCAN+rVV10, the best at each charge that the defect held. A relaxation stops, often at its first step in the second functional, once it is predicted to gain under 4 meV more in the first or 8 meV in the second, and that gain is counted. One that runs out of steps may have up to 50 meV left. The size correction (after Kumagai and Oba) uses a static permittivity of 7.4 to 7.7 by axis.", "An electron that might trap itself beside it wasn't sought.", "The remaining notes are on the crystal's structure and ground state.", "Without spin–orbit coupling, a narrow gap in r²SCAN+rVV10 of a compound of Sb, Te, Hg or Tl can be too wide as well as too narrow."], "caution": "Some of these results are doubtful; see the notes after them.", "values": {"stable_charges": null, "transition_levels": null}, "structure": {"cell": {"a": 5.541, "c": 9.422}, "sites": [["Rb", "1a", 0, 0, 0], ["Rb", "4i", 0, 0.5, 0.2624], ["Li", "1b", 0, 0, 0.5], ["O", "2g", 0, 0, 0.3127], ["Te", "1c", 0.5, 0.5, 0]], "relaxed_in": "r²SCAN+rVV10", "starting_structure": "a calculated one from the Alexandria database"}, "ground_state": {"method": "r²SCAN+rVV10", "program": "our DFT code", "energy_above_hull_meV_per_atom": 41, "magnetic_order": "none"}, "notes_on_the_results": {"notes": ["VASP then ran HSE06 on two of the defect's structures and on the perfect cell, with the atoms held. Those are the states that were stable in r²SCAN or might become so, and the hybrid hasn't tested any other charge. The valence-band top is the perfect cell's highest level, moved by r²SCAN's step from its k-point to the true top, and the gap of 2.0 eV is HSE06's by our DFT code. These values leave out spin–orbit coupling, which hardly changes the ground state's gap.", "Its levels in HSE06 aren't settled, since the study in r²SCAN, with self-interaction taken out, traps a hole on it, and the hybrid binds it less than that study does, and by under 0.6 eV if at all, on a structure from that study.", "Counting from the valence-band top, the study from r²SCAN+rVV10's energies, in the same gap, has (+1/0) at 0.60 eV. That study's energy at a charge of +1 isn't plain r²SCAN's, whose self-interaction tends to spread a carrier. The trapped hole's energy is taken from its orbital, as calculated in the same structure without that carrier.", "These further numbers aren't settled. By HSE06's own states, at +1 and 0, (+1/0) lies 0.25 eV above the valence-band top."]}, "run_times": {"this_property": ["Our DFT code, r²SCAN single point, 2 runs (9 atoms): 4 s (36 k-points) and 12 s (128 k-points) on 4 vCPUs.", "Our DFT code, r²SCAN single point with band energies, 3 runs (9 atoms): from 4 s (36 k-points, bands at 13 k-points) to 14 s (64 k-points, bands at 4 k-points) on 4 vCPUs, summing to 32 s.", "Our DFT code, HSE06 single point with band energies (9 atoms, 75 k-points, bands at 1 k-point): 70 s on 16 vCPUs (Intel Xeon).", "Our DFT code, r²SCAN DFPT Γ-point phonons, permittivity and Born charges with their ground state (9 atoms, 72 k-points, further k-points of its own for the field's response): 58 s on 16 vCPUs (AMD EPYC).", "pydefect, finite-size charge corrections, 23 runs: 2 to 6 s each on 4 vCPUs (AMD EPYC), summing to 78 s.", "Its runs, timed or not, include those on the perfect crystal, and the semilocal search for the defect's structures."]}}